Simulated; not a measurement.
{"formula": "MgMoRh6", "space_group": "P4/mmm", "property": "orbital make-up of the electronic states", "method": {"name": "r²SCAN, with Löwdin's projections of the states", "program": "our DFT code", "known_error": "In our tests on 61 crystals, our DFT code and VASP agreed within 0.05 eV on a centre and 1 point on a share nine times in ten, but another choice of orbitals often changes a share by 10 to 60% of itself, and typically moves a centre by 0.1 eV, or by 0.3 for an early metal's d and 0.7 for a metal's p."}, "notes": ["Our DFT code projects the states on free atoms' orbitals, made orthogonal by Löwdin's method, and our own script averages over energy, so counts and shares are approximate.", "A shell's centre is the mean energy of the middle 80% of its filled states, over all its element's atoms, and its marks are the means around their 10% and 90% points. Its count includes its share of the bonds, so a formally empty shell has one too.", "Energies are from the Fermi level, and states are counted down to −12 eV, or −17 for Mo 4d. A shell may have gaps between its marks, so its centre is a mean and needn't be a level. Weight in a distant band can pull a mark far out, and the centre too.", "Densities of states are of both spins, and are converged to about 5%, except beside narrow peaks and in dips. Those at the Fermi level are averaged over about 0.1 eV, so beside a steep edge they take in its tail.", "The rest of the states lies in shells that aren't named, such as most elements' outer s, or in no orbital, as between the atoms. Most metals' empty p shells aren't projected on, so their neighbours' counts and shares take in part of that weight."], "caution": "The crystal's structure or ground state is in some doubt; see the notes after the results.", "structure": {"cell": {"a": 3.842, "c": 7.664}, "sites": [["Mg", "1a", 0, 0, 0], ["Mo", "1b", 0, 0, 0.5], ["Rh", "1c", 0.5, 0.5, 0], ["Rh", "1d", 0.5, 0.5, 0.5], ["Rh", "4i", 0, 0.5, 0.2579]], "relaxed_in": "r²SCAN", "starting_structure": "a calculated one from the Alexandria database"}, "values": {"filled_shells": {"Mo 4d": {"electrons_per_atom": 5.0, "centre_eV": -3.32, "lower_mark_eV": -5.5, "upper_mark_eV": -0.8}, "Rh 4d": {"electrons_per_atom": 8.3, "centre_eV": -2.79, "lower_mark_eV": -5.1, "upper_mark_eV": -0.7}}, "states_at_the_fermi_level_per_eV_per_atom": 1.03, "mean_states_per_eV_per_atom_in_ranges_from_the_fermi_level": {"−1.5 to 0 eV": 1.23, "−0.3 to 0 eV": 1.05, "0 to 0.3 eV": 0.74, "0 to 1.5 eV": 0.74}, "shares_at_the_fermi_level_percent": {"Rh 4d": 72, "Mo 4d": 12, "the rest": 16}, "states_at_the_fermi_level_per_eV_per_atom_of_its_element": {"Mo 4d": 1.01, "Rh 4d": 0.99}}, "ground_state": {"method": "r²SCAN", "program": "our DFT code", "energy_above_hull_meV_per_atom": 24, "magnetic_order": "none"}, "notes_on_the_results": {"notes": ["Within 1.5 eV of the Fermi level the density of states, per eV and atom and averaged over about 0.1 eV, is highest (1.65) at −1.00 eV. Within 1.5 eV of the Fermi level it is lowest (0.62) at +0.35 eV.", "The remaining notes are on the crystal's structure and ground state.", "The crystal lies 24 meV per atom above another structure of this formula, one built by analogy with a form of ScMoRh₆, in space group P4/mmm too but with its atoms arranged differently."]}, "run_times": {"this_property": ["Our DFT code, r²SCAN single point with density of states (8 atoms, 405 k-points, 2,601-point k-mesh for the density of states): 12 s on 16 vCPUs (AMD EPYC)."]}}